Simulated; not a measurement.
{"formula": "Bi6MgO4(PO4)4", "space_group": "P-1", "property": "electric field gradients and quadrupole couplings", "method": {"name": "r²SCAN", "program": "dft", "known_error": "In our tests on 74 crystals, 83 quadrupole couplings of various elements lay typically 10% from the measured ones, and within 25% four times in five, though small ones can be far off."}, "notes": ["The gradients are for atoms at rest. Vzz is the tensor's principal value of largest size. A coupling is the size of eQVzz/h, for the isotope's tabulated quadrupole moment Q (Stone, IAEA, INDC(NDS)-0833, 2021, and for Bi arXiv:2503.19488). A site's number counts its element's sites in the structure's order. The gradients are calculated with harder PAW data than usual, which can change the gradients at elements other than Bi by about a tenth.", "Spin–orbit coupling is left out, which can move the gradients at and beside Bi. In our tests it moved some heavy elements' by next to nothing, and Bi's in Bi₂Se₃ by over half.", "The remaining notes are on the crystal's structure and ground state.", "With spin–orbit coupling a gap in r²SCAN is usually too narrow, so it needn't be nearer the real one than the gap without."], "structure": {"cell": {"a": 6.863, "b": 7.425, "c": 9.189, "alpha": 106.62, "beta": 95.67, "gamma": 110.24}, "sites": [["Bi", "2i", 0.1823, 0.7138, 0.6843], ["Bi", "2i", 0.342, 0.1398, 0.5048], ["Bi", "2i", 0.4301, 0.7791, 0.0835], ["Mg", "1a", 0, 0, 0], ["P", "2i", 0.0628, 0.2697, 0.7697], ["P", "2i", 0.3494, 0.3938, 0.2395], ["O", "2i", 0.0647, 0.8085, 0.4002], ["O", "2i", 0.0667, 0.8209, 0.1235], ["O", "2i", 0.1302, 0.2263, 0.2248], ["O", "2i", 0.1439, 0.5061, 0.8328], ["O", "2i", 0.2509, 0.2001, 0.7575], ["O", "2i", 0.3105, 0.9281, 0.9096], ["O", "2i", 0.3476, 0.6055, 0.3178], ["O", "2i", 0.3863, 0.3666, 0.0747], ["O", "2i", 0.4492, 0.9734, 0.6342], ["O", "2i", 0.4727, 0.6289, 0.6585]], "relaxed_in": "r²SCAN", "starting_structure": "a calculated one from the Open Quantum Materials Database"}, "values": {"sites": {"Bi1": {"Vzz_1e21_V_per_m2": -74.0, "asymmetry": 0.32, "Vzz_axis": "at 13° to its shortest bond (to O)", "isotope": "209Bi", "quadrupole_coupling_size_MHz": 755, "highest_NQR_line_MHz": 125}, "Bi2": {"Vzz_1e21_V_per_m2": -50.4, "asymmetry": 0.35, "Vzz_axis": "at 24° to its shortest bond (to O)", "isotope": "209Bi", "quadrupole_coupling_size_MHz": 514, "highest_NQR_line_MHz": 84.8}, "Bi3": {"Vzz_1e21_V_per_m2": -29.1, "asymmetry": 0.17, "Vzz_axis": "towards a neighbouring O", "isotope": "209Bi", "quadrupole_coupling_size_MHz": 297, "highest_NQR_line_MHz": 49.3}, "Mg": {"Vzz_1e21_V_per_m2": 3.33, "asymmetry": 0.36, "isotope": "25Mg", "quadrupole_coupling_size_MHz": 16.0, "highest_NQR_line_MHz": 4.69}, "P1": {"Vzz_1e21_V_per_m2": -1.48, "asymmetry": 0.49}, "P2": {"Vzz_1e21_V_per_m2": -1.27, "asymmetry": 0.76}, "O1": {"Vzz_1e21_V_per_m2": 8.35, "asymmetry": 0.66, "isotope": "17O", "quadrupole_coupling_size_MHz": 5.17, "highest_NQR_line_MHz": 1.45}, "O2": {"Vzz_1e21_V_per_m2": 8.46, "asymmetry": 0.5, "isotope": "17O", "quadrupole_coupling_size_MHz": 5.24, "highest_NQR_line_MHz": 1.5}, "O3": {"Vzz_1e21_V_per_m2": 8.05, "asymmetry": 0.35, "isotope": "17O", "quadrupole_coupling_size_MHz": 4.98, "highest_NQR_line_MHz": 1.46}, "O4": {"Vzz_1e21_V_per_m2": 9.05, "asymmetry": 0.62, "isotope": "17O", "quadrupole_coupling_size_MHz": 5.6, "highest_NQR_line_MHz": 1.58}, "O5": {"Vzz_1e21_V_per_m2": 8.3, "asymmetry": 0.36, "isotope": "17O", "quadrupole_coupling_size_MHz": 5.14, "highest_NQR_line_MHz": 1.5}, "O6": {"Vzz_1e21_V_per_m2": 5.56, "asymmetry": 0.75, "isotope": "17O", "quadrupole_coupling_size_MHz": 3.44, "highest_NQR_line_MHz": 0.948}, "O7": {"Vzz_1e21_V_per_m2": 7.86, "asymmetry": 0.23, "isotope": "17O", "quadrupole_coupling_size_MHz": 4.86, "highest_NQR_line_MHz": 1.44}, "O8": {"Vzz_1e21_V_per_m2": 8.6, "asymmetry": 0.5, "isotope": "17O", "quadrupole_coupling_size_MHz": 5.32, "highest_NQR_line_MHz": 1.53}, "O9": {"Vzz_1e21_V_per_m2": -3.3, "asymmetry": 0.24, "isotope": "17O", "quadrupole_coupling_size_MHz": 2.04, "highest_NQR_line_MHz": 0.606}, "O10": {"Vzz_1e21_V_per_m2": 9.13, "asymmetry": 0.26, "isotope": "17O", "quadrupole_coupling_size_MHz": 5.65, "highest_NQR_line_MHz": 1.67}}}, "ground_state": {"method": "r²SCAN", "program": "dft", "energy_above_hull_meV_per_atom": 4, "magnetic_order": "none"}, "notes_on_the_results": {"notes": ["By Löwdin's projections, Bi1's p orbital along the axis of Vzz holds 0.66 electrons, and the two across it 0.48 each on average; Bi2's p orbital along the axis of Vzz holds 0.62 electrons, and the two across it 0.48 each on average; Bi3's p orbital along the axis of Vzz holds 0.53 electrons, and the two across it 0.47 each on average. These counts move charge from anions to cations, so they compare only between sites with like neighbours, and to about 0.03 electron. In our tests an imbalance of under 0.2 electron followed the gradient poorly.", "The remaining notes are on the crystal's structure and ground state.", "Without spin–orbit coupling, a wide gap in r²SCAN of an oxide of Bi is typically within about 10% of the measured edge of absorption."]}, "run_times": {"this_property": ["r²SCAN single point with electric field gradients (31 atoms, 100 k-points, 800 eV cutoff): 50 s on 16 vCPUs (AMD EPYC).", "r²SCAN single point (31 atoms, 100 k-points): 26 s on 16 vCPUs (AMD EPYC).", "Together these used 20 vCPU-minutes."]}}